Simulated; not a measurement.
{"formula": "CsPb2Br5", "space_group": "I4/mcm", "property": "the elastic constants, and the bulk, shear and Young's moduli", "method": {"name": "small strains, starting from the crystal as relaxed in optB86b-vdW", "program": "VASP 6.6.1", "run_in": "optB86b-vdW", "as_run": ["VASP strained the relaxed crystal, in optB86b-vdW."], "by_quantity": ["bulk modulus: optB86b-vdW, Hill's mean"], "in_general": "The cell is strained slightly along each independent direction, its atoms are relaxed, and the elastic constants are read from the stresses, in the ground state's own method and magnetic order. The moduli are Hill's means for a dense polycrystal at 0 K. They say how a perfect crystal gives at first, and nothing of when it yields or breaks. Our DFT code, VASP or ABINIT gives the forces and stresses, and our own scripts fit the constants to them. Outside our DFT code they also relax the atoms, and they correct VASP's stress for its cutoff."}, "notes": ["VASP strained the relaxed crystal, in optB86b-vdW."], "values": {"bulk_modulus_in_GPa": 18, "shear_modulus_in_GPa": 11, "Young's_modulus_in_GPa": 27}, "structure": {"cell": {"a": 8.473, "c": 14.909}, "sites": [["Cs", "4a", 0, 0, 0.25], ["Pb", "8h", 0.1639, 0.6639, 0], ["Br", "4c", 0, 0, 0], ["Br", "16l", 0.1514, 0.6514, 0.3683]], "relaxed_in": "optB86b-vdW", "starting_structure": "a calculated one from the Materials Project"}, "notes_on_the_results": {"notes": ["Elastic constants in GPa (atoms relaxed under strains of about 1%, x along a and y in the plane of a and b): C₁₁ = 38.4, C₁₂ = 22.3, C₁₃ = 10.2, C₃₃ = 19.9, C₄₄ = 11.0, C₆₆ = 17.7.", "A polycrystal, by Hill's mean: bulk modulus 18.5 GPa, shear modulus 10.9 GPa, Young's modulus 27.4 GPa, Poisson's ratio 0.25."]}, "run_times": {"this_calculation": ["The learned potential PET-OMat, finite-difference Hessian to precondition DFT's relaxation, 5 runs (16 atoms): 13 to 18 s each on 4 vCPUs (Intel Xeon), summing to 75 s.", "VASP, optB86b-vdW relaxation in a fixed cell for the elastic constants, 5 runs (16 atoms, 32 k-points): from 3.2 min to 7.0 min (both of those: 3 steps) on 32 vCPUs (AMD EPYC), summing to 22 min.", "Together these used 12 vCPU-hours."]}}